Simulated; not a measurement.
{"material": "amorphous Ti₉₂Hf₈ oxide", "family": "optical oxide films and glasses", "design": {"base": "Ti", "second": "Hf", "second_percent": 8, "third": null, "third_percent": 0, "fourth": null, "fourth_percent": 0}, "nominal_atomic_percent": {"Hf": 2.67, "O": 66.67, "Ti": 30.67}, "method": "One cell of this glass, which learned potentials quenched from the melt and DFT then relaxed. One cell's values scatter about the glass's. Springs kept the hot anions from pairing. So fast a quench leaves more disorder than a real glass has, and the composition may really crystallise or unmix. VASP then calculated the cells in r²SCAN+rVV10 at one k-point, without spin. A cell counts as relaxed if no force is over 0.15 eV/Å. A learned potential proposes how the ions follow a strain or a field, and directions in which it slides are pinned. That can leave one cell's modulus a fifth too high. The moduli are Voigt's averages, an upper bound. Neighbours are counted within 1.32 times the cation's usual distance to its three nearest anions, and their means are over the cations. The mean bond length averages each kind of bond's median. The formation energy is from the elements' crystals and molecules, whose runs had their own cutoff and k-meshes, with no correction. The electrons' responses are plain r²SCAN's. The spectrum is of independent electrons on a finer mesh, with the empty bands raised by HSE06's shift. Tauc's line is fitted where α is 30,000 to 200,000 per cm, and no gap is given where it ends well below the cells' lowest transitions. The index is at 633 nm, from ε∞ in a finite field, with that spectrum's dispersion.", "check_against_measurements": {"summary": "Against measurements on dense films and bulk glasses of oxides and oxynitrides, this method's mean error, and its root-mean-square error in a change, were: density 1% low and 5% (45 cases); Young's modulus 18% low and 21% (29 cases); index 1% high and 3% (34 cases); dielectric constant κ 3% low and 37% (76 cases); Tauc gap 13% low and 23% (31 cases, and 1 with no value). Over amorphous materials of all sorts, they were 1% high and 2% for 50 bond lengths, and 1% high and 13% for 53 coordination numbers. No formation energy or thermal conductivity was compared.", "properties": {"density": {"bar": "met", "least_change_taken_as_resolved": "12%"}, "Young's modulus": {"bar": "missed, with an error in a change of 21% (23% among films), against a bar of 11% and 64% for predicting no change", "least_change_taken_as_resolved": "26%"}, "refractive index": {"bar": "missed, with an error in a change of 4.1% among films, against a bar of 3.5% and 19% for predicting no change", "least_change_taken_as_resolved": "7%"}, "dielectric constant κ": {"bar": "missed, with an error in a change of 37% (45% among films), against a bar of 15% and 90% for predicting no change", "least_change_taken_as_resolved": "57%"}, "Tauc gap": {"bar": "missed, with an error in a change of 23%, against a bar of 9% and 39% for predicting no change", "least_change_taken_as_resolved": "26%"}, "mean bond length": {"bar": "missed, with an error in a change of 2.7% among films, against a bar of 2% and 22% for predicting no change", "least_change_taken_as_resolved": "4%"}, "mean coordination number": {"bar": "missed, with an error in a change of 13% (15% among films), against a bar of 10% and 69% for predicting no change", "least_change_taken_as_resolved": "17%"}}}, "atoms_in_the_cell": {"Hf": 3, "O": 68, "Ti": 31}, "density_g_per_cm3": 4.372, "youngs_modulus_gpa": 121.18, "mean_coordination": 5.706, "mean_bond_length_angstrom": 1.955, "formation_energy_ev_per_atom": -3.303, "static_dielectric_constant": 31.853, "refractive_index": 2.381, "tauc_gap_ev": 3.951, "bulk_modulus_gpa": 108.901, "shear_modulus_gpa": 46.092, "electronic_dielectric_constant": 5.328, "hse06_gap_between_levels_at_gamma_ev": 3.904, "failures": [], "structure_from_the_learned_potential": {"cubic_cell_side_angstrom": 10.563, "positions_angstrom": {"Hf": [[6.211, 9.752, 8.366], [3.551, 4.544, 4.667], [3.493, 0.351, 1.819]], "O": [[7.336, 5.38, 9.609], [6.832, 5.301, 2.099], [7.747, 10.36, 2.036], [2.291, 3.142, 4.043], [4.328, 9.82, 9.045], [4.384, 6.157, 9.987], [8.656, 4.024, 0.865], [9.847, 0.757, 7.752], [1.373, 1.78, 9.391], [0.013, 4.33, 2.741], [5.776, 0.774, 6.975], [6.655, 1.969, 0.788], [1.773, 5.657, 4.709], [6.479, 0.069, 4.472], [8.204, 4.439, 4.039], [0.775, 0.335, 5.57], [2.51, 4.521, 1.099], [5.32, 3.92, 0.497], [9.377, 6.318, 8.6], [3.952, 6.767, 4.483], [1.373, 3.305, 7.088], [3.997, 1.502, 10.523], [3.482, 5.012, 6.753], [0.076, 3.913, 9.594], [3.227, 1.344, 7.789], [6.943, 2.755, 6.027], [10.435, 3.376, 5.123], [6.811, 7.411, 0.735], [4.802, 4.356, 3.152], [4.46, 3.034, 5.792], [10.378, 9.239, 1.634], [9.818, 5.718, 5.77], [4.889, 9.561, 1.496], [3.036, 9.2, 3.227], [9.64, 0.834, 0.151], [3.762, 0.567, 5.13], [7.058, 8.001, 8.553], [8.776, 1.313, 5.416], [6.932, 9.743, 10.356], [4.556, 6.604, 1.909], [2.879, 4.014, 9.105], [8.791, 9.4, 4.605], [6.439, 7.996, 3.521], [9.877, 1.305, 2.914], [9.066, 6.862, 3.234], [8.974, 3.001, 7.646], [7.855, 10.073, 6.986], [7.867, 7.419, 5.964], [4.624, 1.799, 2.672], [1.67, 9.478, 8.374], [7.181, 2.281, 3.299], [7.659, 4.893, 6.805], [5.233, 3.315, 8.261], [5.688, 6.054, 7.606], [1.292, 6.246, 7.431], [5.65, 5.444, 5.194], [1.807, 7.067, 2.087], [5.549, 8.62, 6.338], [1.785, 0.691, 3.038], [9.793, 6.276, 0.918], [2.024, 10.427, 0.49], [2.34, 8.635, 5.584], [3.453, 7.492, 7.615], [1.952, 6.55, 9.905], [10.366, 8.451, 6.505], [0.518, 7.985, 3.981], [7.065, 1.258, 9.019], [1.101, 2.336, 1.382]], "Ti": [[9.757, 10.265, 6.191], [2.783, 0.144, 9.204], [10.517, 7.578, 2.174], [5.428, 2.473, 9.955], [6.976, 8.92, 5.1], [7.832, 0.671, 0.262], [2.394, 7.638, 3.85], [0.881, 4.966, 6.093], [9.27, 5.199, 10.073], [8.922, 5.0, 2.359], [5.833, 3.031, 2.261], [2.248, 10.377, 4.644], [9.486, 7.402, 5.028], [8.211, 0.842, 3.647], [1.563, 8.139, 7.198], [5.68, 6.17, 3.256], [0.36, 0.468, 1.386], [3.331, 3.063, 7.532], [0.673, 2.788, 3.393], [7.735, 6.531, 7.891], [3.034, 5.912, 8.621], [8.673, 3.789, 5.575], [0.111, 2.41, 8.153], [4.714, 6.989, 6.362], [5.915, 4.33, 6.713], [6.053, 5.826, 0.282], [7.845, 1.476, 7.237], [5.376, 1.33, 5.378], [6.516, 8.95, 1.605], [1.591, 3.323, 10.5], [2.971, 6.183, 0.862]]}}, "structure_relaxed_by_dft": {"cubic_cell_side_angstrom": 10.567, "positions_angstrom": {"Hf": [[6.225, 9.757, 8.374], [3.553, 4.553, 4.666], [3.493, 0.342, 1.831]], "O": [[7.337, 5.377, 9.608], [6.85, 5.318, 2.098], [7.75, 10.37, 2.041], [2.286, 3.151, 4.073], [4.338, 9.826, 9.055], [4.382, 6.147, 9.979], [8.667, 4.013, 0.865], [9.851, 0.758, 7.767], [1.377, 1.79, 9.407], [0.005, 4.335, 2.757], [5.786, 0.782, 6.991], [6.631, 1.943, 0.797], [1.773, 5.684, 4.725], [6.493, 0.077, 4.49], [8.217, 4.459, 4.044], [0.764, 0.343, 5.566], [2.541, 4.508, 1.092], [5.338, 3.92, 0.509], [9.386, 6.311, 8.598], [3.954, 6.774, 4.487], [1.376, 3.296, 7.085], [3.998, 1.516, 10.535], [3.502, 5.011, 6.753], [0.08, 3.91, 9.59], [3.207, 1.333, 7.775], [6.942, 2.755, 6.036], [10.431, 3.374, 5.125], [6.8, 7.411, 0.735], [4.816, 4.341, 3.156], [4.468, 3.047, 5.798], [10.388, 9.252, 1.64], [9.823, 5.732, 5.762], [4.89, 9.555, 1.502], [3.032, 9.212, 3.232], [9.648, 0.856, 0.146], [3.769, 0.576, 5.141], [7.059, 8.0, 8.548], [8.779, 1.314, 5.431], [6.946, 9.752, 10.356], [4.567, 6.57, 1.905], [2.877, 4.018, 9.09], [8.794, 9.409, 4.614], [6.441, 8.006, 3.513], [9.897, 1.291, 2.932], [9.075, 6.868, 3.23], [8.987, 3.015, 7.633], [7.861, 10.082, 6.998], [7.868, 7.428, 5.956], [4.636, 1.775, 2.688], [1.672, 9.492, 8.37], [7.198, 2.272, 3.301], [7.652, 4.906, 6.799], [5.235, 3.313, 8.264], [5.682, 6.062, 7.597], [1.296, 6.237, 7.43], [5.653, 5.445, 5.184], [1.807, 7.055, 2.1], [5.548, 8.629, 6.334], [1.8, 0.702, 3.044], [9.782, 6.277, 0.901], [2.027, 10.454, 0.486], [2.338, 8.642, 5.585], [3.445, 7.494, 7.623], [1.942, 6.553, 9.918], [10.376, 8.453, 6.497], [0.513, 8.005, 3.969], [7.083, 1.265, 9.028], [1.09, 2.352, 1.401]], "Ti": [[9.759, 10.267, 6.205], [2.792, 0.146, 9.2], [10.522, 7.582, 2.165], [5.436, 2.473, 9.955], [6.964, 8.918, 5.089], [7.838, 0.679, 0.264], [2.383, 7.646, 3.857], [0.866, 4.965, 6.087], [9.264, 5.189, 10.078], [8.925, 5.006, 2.361], [5.835, 3.018, 2.27], [2.246, 10.394, 4.654], [9.49, 7.419, 5.023], [8.227, 0.831, 3.652], [1.569, 8.138, 7.207], [5.694, 6.164, 3.265], [0.361, 0.475, 1.376], [3.322, 3.056, 7.521], [0.675, 2.783, 3.395], [7.745, 6.528, 7.892], [3.021, 5.908, 8.63], [8.666, 3.787, 5.579], [0.108, 2.402, 8.156], [4.704, 7.0, 6.362], [5.903, 4.342, 6.722], [6.046, 5.817, 0.286], [7.84, 1.475, 7.233], [5.382, 1.338, 5.384], [6.524, 8.957, 1.592], [1.591, 3.317, 10.506], [2.978, 6.178, 0.859]]}}, "run_times": ["melt and quench on the learned potential PET-MAD-S 1.6 (with VASP's single points, to correct its pressure), 6 runs (99 to 102 atoms): 7,616 to 8,201 s each on 4 vCPUs (AMD EPYC).", "r²SCAN+rVV10 relaxation in VASP, 6 runs (99 to 102 atoms): 406 to 2,231 s each on 16 vCPUs (AMD EPYC).", "r²SCAN response to a field in VASP, 4 runs (99 to 102 atoms): 1,002 to 2,560 s each on 16 vCPUs (AMD EPYC, Intel Xeon).", "r²SCAN+rVV10 force constants in VASP, 4 runs (99 to 102 atoms): 682 to 906 s each on 16 vCPUs (AMD EPYC, Intel Xeon).", "r²SCAN+rVV10 elastic constants in VASP, 6 runs (99 to 102 atoms): 936 to 3,111 s each on 16 vCPUs (AMD EPYC, Intel Xeon).", "HSE06 levels in VASP, 4 runs (99 to 102 atoms): 179 to 318 s each on 16 vCPUs (AMD EPYC, Intel Xeon).", "r²SCAN optical spectrum in VASP, 4 runs (99 to 102 atoms): 873 to 1,108 s each on 16 vCPUs (AMD EPYC)."]}